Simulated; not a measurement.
{"formula": "ScCoC2", "space_group": "P4/nmm", "property": "surface energy and work function", "of": {"face": "(1 1 1)", "termination": "C, with ScC at 0.44 Å beneath it as cut"}, "method": {"name": "r²SCAN on a slab", "program": "dft", "known_error": "In our r²SCAN tests, work functions were 0.2 eV too low on average and up to 0.7 (37 faces of 16 crystals), and five elements' mean surface energies within 21% of measurement; compounds' are untested."}, "notes": ["The slab has no spin, so any moment that Co would take up at the face is left out.", "The surface stress is rough: in our test on one face of a metal, it went from 0.8 to 1.9 N/m with the mesh and the thickness.", "The slab is bare and stoichiometric. A learned potential (PET-OMat) chose its cut and starting positions, from which r²SCAN relaxed it. A reconstruction may have been missed, and no other thickness was tried.", "The remaining notes are on the crystal's structure and ground state.", "A real form can lie above another if it is made at high pressure or temperature. DFT can also misrank two forms, as r²SCAN puts rutile above anatase, and hcp Co above bcc.", "r²SCAN puts the magnetic metals Cr, Fe and Co too low in energy beside many of their compounds, so one that has been made can seem unstable, most of all where that element is among its competing phases."], "values": {"surface_energy_J_per_m2": 1.67, "work_function_eV": 3.94, "tensile_surface_stress_averaged_over_directions_N_per_m": 2.3, "outer_atoms_move_out_from_slab_middle_A": {"C": -0.33}}, "structure": {"origin_choice": 2, "cell": {"a": 3.339, "c": 7.173}, "sites": [["Sc", "2c", 0.25, 0.25, 0.3459], ["Co", "2a", 0.75, 0.25, 0], ["C", "2c", 0.25, 0.25, 0.6533], ["C", "2c", 0.25, 0.25, 0.8502]], "relaxed_in": "r²SCAN", "starting_structure": "a calculated one from the Materials Project", "slab": {"atoms": 40, "thickness_A": 11.2, "surface_cell": {"a": 4.72, "b": 7.91, "gamma": 72.6}}}, "ground_state": {"method": "r²SCAN", "program": "dft", "energy_above_hull_meV_per_atom": 9, "magnetic_order": "none"}, "notes_on_the_results": {"notes": ["The cut breaks 16.8 Sc–Sc (3.23 to 3.34 Å), 11.2 Co–C (1.99 Å), 11.2 Sc–C (2.36 Å), 11.2 Sc–Co (2.99 Å) and 5.6 Co–Co (2.36 Å) bonds per nm², for the two new faces together.", "The remaining notes are on the crystal's structure and ground state.", "Another structure of this formula, one built by analogy with a form of LuCoC₂, in space group Amm2, lies 7 meV per atom below the crystal."]}, "run_times": {"this_property": ["The learned potential PET-OMat, first guess at the structure, which DFT may not use (8 atoms): 15 s on 4 vCPUs (AMD EPYC).", "The learned potential PET-OMat, screening and relaxations of candidate slabs, 3 runs (at most 112 atoms): from 34 s (1 face) to 5.6 min (13 faces) on 16 vCPUs (AMD EPYC), summing to 6.8 min.", "r²SCAN relaxation in a fixed cell, 3 runs (cell with vacuum): from 9 s (16 atoms, 121 k-points, 4 steps) to 42 s (40 atoms, 64 k-points, 6 steps) on 16 vCPUs (AMD EPYC), summing to 81 s.", "r²SCAN single point, 2 runs (cell with vacuum): 28 s (32 atoms, 136 k-points) and 41 s (40 atoms, 84 k-points) on 16 vCPUs (AMD EPYC).", "r²SCAN single point, 4 runs: from 19 s (8 atoms, 2,890 k-points) to 55 s (8 atoms, 2,436 k-points) on 4 vCPUs (AMD EPYC), summing to 2.0 min.", "Together these used 2.6 vCPU-hours.", "These runs were for 3 cuts of its faces together."]}}